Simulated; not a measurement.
{"formula": "In2P2S6", "space_group": "Pc", "property": "point defect", "of": {"defect": "P vacancy", "site": ["P", "2a", 0.3505, 0.0818, 0.844]}, "method": {"name": "r²SCAN+rVV10 supercell at one k-point, searched from several starting structures in PBEsol, corrected for its size, and set against HSE06's band edges", "program": "VASP 6.6.1, with our DFT code for the band edges and the permittivity, and pydefect 0.10.1 for the correction"}, "notes": ["Charges from +1 to −5 were calculated, in a supercell of 60 atoms whose images lie 10.0 Å apart. There, at one mean-value k-point, away from Γ, VASP relaxed 54 defect structures with PBEsol, and then, with r²SCAN+rVV10, the best at each charge that the defect held. A relaxation stops, often at its first step in the second functional, once it is predicted to gain under 4 meV more in the first or 8 meV in the second, and that gain is counted. One that runs out of steps may have up to 50 meV left. The size correction (after Kumagai and Oba) uses a static permittivity of 12.0 to 18.5 by axis. Of two sites it is on the one that is lowest at a charge of −5, by 0.01 eV in PBEsol. Its other charges were started only there, and on another site its levels may differ."], "caution": "Some of these results are doubtful; see the notes after them.", "values": {"stable_charges": null, "transition_levels": null, "formation_energy_with_fermi_level_at_valence_band_top_eV": null, "formation_energy_with_fermi_level_in_mid_gap_eV": null}, "structure": {"cell": {"a": 6.404, "b": 7.716, "c": 11.574, "beta": 123.32}, "sites": [["In", "2a", 0, 0.0576, 0], ["In", "2a", 0.4236, 0.4193, 0.5486], ["P", "2a", 0.1003, 0.3135, 0.7434], ["P", "2a", 0.3505, 0.0818, 0.844], ["S", "2a", 0.1384, 0.1018, 0.3597], ["S", "2a", 0.2904, 0.525, 0.7611], ["S", "2a", 0.4508, 0.0169, 0.2182], ["S", "2a", 0.6453, 0.1847, 0.0209], ["S", "2a", 0.857, 0.2467, 0.5403], ["S", "2a", 0.9518, 0.3423, 0.8627]], "relaxed_in": "r²SCAN+rVV10", "starting_structure": "a calculated one from the Alexandria database"}, "ground_state": {"method": "r²SCAN+rVV10", "program": "our DFT code", "energy_above_hull_meV_per_atom": 135, "magnetic_order": "none"}, "notes_on_the_results": {"notes": ["The band edges are HSE06's, by our DFT code, 1.3 eV apart. Aligned by the mean electrostatic potential, HSE06's valence-band top lies 0.19 eV below r²SCAN+rVV10's, and its conduction-band bottom 0.21 eV above r²SCAN+rVV10's, whose gap is 0.86 eV with the supercell's settings. Unless it is said below, a deep level stays put while those edges move, so its depth changes by that edge's shift.", "The defect's levels aren't settled, since at a charge of +1, −2, −3 and −5 the whole cell rearranged. Started from the same rearrangement, the perfect supercell gains nothing that matters in PBEsol, so the rearrangement is the defect's own, and reaches too far for this cell.", "The study goes on without counting those runs of the defect, so none of the numbers below is settled. As the Fermi level rises through the gap, the defect's charge goes from +1 to 0, then −1, then −4. (+1/0) isn't settled: at a charge of 0, its hole might trap itself in so polar a crystal, and no distortion that would trap it was calculated. The charge of +1 may not be stable at all, since the state at a charge of 0 may lie lower. (0/−1) isn't settled: at a charge of 0, its hole might trap itself in so polar a crystal, and no distortion that would trap it was calculated. Whatever that state's energy, the charges +1 and −1 cross 0.05 eV above the valence-band top and 1.21 eV below the conduction-band bottom, so the acceptor level is at least that deep. (−1/−4) isn't settled: at a charge of −2, a state that holds its hole may be missing. The charge of −1 may not be stable at all, since the state at a charge of −2 may lie lower.", "At a charge of −4, with one unpaired electron and 43% of the atoms' spin on one In, one In atom nearby moves 1.9 Å towards the site, and then has 4 S at 2.43 to 2.93 Å and 1 P at 2.64 Å, while one other In atom moves 1.0 Å towards the site, and one P and one S have formed a bond of 2.10 Å. At a charge of −1, one S atom nearby moves 1.8 Å, into the empty site, and then has 1 S at 2.04 Å and 1 P at 2.13 Å, while 2 other S atoms move 1.0 to 1.1 Å. At a charge of +1, one S atom nearby moves 2.2 Å, into the empty site, and then has 2 S at 2.01 to 2.04 Å and 1 P at 2.28 Å.", "Formation energy, not settled: 1.43 eV with the Fermi level in mid-gap (1.95 eV at the valence-band top and −0.48 eV at the conduction-band bottom), under the conditions of growth that favour the defect most, with a chemical potential, counted from the element at 0 K, of 0.00 eV for P, in equilibrium with elemental P. Where the energy is below zero, the defect would form until it had moved the Fermi level. These energies put the crystal 135 meV per atom above its competing phases of other formulas, so it is taken as level with them, which narrows the chemical potentials' range or fixes them.", "At a charge of −3 the defect can capture an electron from the conduction-band bottom, which frees 0.80 eV. Its luminescence isn't settled, since with the atoms held the charge of −4 didn't stay on the defect, so these numbers are only for information. The atoms then rearrange, by 34.3 amu^½ Å in mass-weighted distance, and give 1.17 eV to phonons, which is more than that, so it gives off no light. An atom moves by 1.5 Å or more, so that distance is too long if a like site lies nearer. By the forces that set off that motion, the phonons' mean energy is 11 meV, and so the Huang–Rhys factor is 103. The two states' parabolas cross 0.03 eV up, which is the classical barrier to capture without light. Any error in HSE06's gap passes into these energies. This capture is at the level (−3/−4), 0.46 eV above the valence-band top and 0.80 eV below the conduction-band bottom. That isn't among the levels above, since the state at a charge of −3 misses being stable by 0.38 eV where it comes nearest. In that state, one In atom nearby moves 2.0 Å towards the site, and then has 3 S at 2.37 to 2.76 Å, and one P and one S have formed a bond of 2.13 Å.", "At a charge of +1, 0, −1, −2, −3, −4 and −5 at least one starting structure didn't settle, or rearranged the whole cell, and is left out. It didn't settle on every site, so a lower one may have been missed. At the higher charges, the vacancy's holes can bond the anions around it in many ways. So further starting structures brought those anions together, or moved one towards the empty site. The most promising new structures, if any, were also relaxed in r²SCAN+rVV10, and count where it finds them clearly lower. A still lower one isn't ruled out.", "These further numbers aren't settled. A state at a charge of 0 isn't counted, since a carrier might trap itself more deeply. States at a charge of +1, −2, −3 and −5 aren't counted, since the whole cell rearranged. If they are counted, then by r²SCAN+rVV10's own states, at +1, 0, −1, −2, −3, −4 and −5, (0/−1) lies 0.38 eV inside the valence band, the metastable (−2/−3) lies 0.18 eV above the valence-band top, (+1/−1) lies 0.47 eV above the valence-band top, (−1/−3) lies 0.50 eV above the valence-band top, the uncounted state at a charge of −2 misses being stable by 0.32 eV and the uncounted state at a charge of −5 misses being stable by 0.66 eV. A carrier in a wide orbital is counted from its band edge there, and moves with it from r²SCAN to HSE06. The energy of so spread a hole depends on the cell. At its one k-point, the perfect crystal's highest filled level lies 0.19 eV below the valence-band top. The formation energy in mid-gap is then 1.17 eV, under the conditions of growth that favour the defect most.", "At a charge of +1 it has in effect become S on P's site beside a vacancy of S. No barrier to that change was calculated, so a plain vacancy may persist, with other levels. Only the nearest neighbours are listed, so longer bonds may be left out.", "The remaining notes are on the crystal's structure and ground state.", "At its size, the gap in r²SCAN+rVV10 is typically 20 to 40% too narrow, by our tests, and can be under half the real one."], "on_the_method": {"known_error": "This sort of defect wasn't checked systematically, but donors' levels deeper than 0.1 eV were 0.4 eV from measured ones on average, and anion vacancies' 0.6 eV; formation energies were 0.5 eV off for Schottky and Frenkel pairs, nearly all in halides, and a like calculation of neutral oxygen vacancies was 0.8 eV off."}}, "run_times": {"this_property": ["Our DFT code, r²SCAN single point (20 atoms, 24 k-points): 13 s on 4 vCPUs (AMD EPYC).", "Our DFT code, r²SCAN single point (20 atoms, 80 k-points): 11 s on 16 vCPUs (AMD EPYC).", "Our DFT code, r²SCAN single point with band energies, 3 runs (20 atoms, 54 k-points): from 8 s (bands at 4 k-points) to 31 s (bands at 114 k-points) on 16 vCPUs (AMD EPYC), summing to 55 s.", "Our DFT code, HSE06 single point with band energies (20 atoms, 36 k-points, bands at 3 k-points): 3.7 min on 32 vCPUs (Intel Xeon).", "Our DFT code, r²SCAN DFPT Γ-point phonons, permittivity and Born charges with their ground state (20 atoms, 54 k-points, further k-points of its own for the field's response): 5.3 min on 16 vCPUs (Intel Xeon).", "pydefect, finite-size charge corrections, 69 runs: 1 to 4 s each on 4 vCPUs, summing to 2.5 min.", "Its runs, timed or not, include those on the perfect crystal, and any on an element, but not those behind its hull of competing phases."]}}